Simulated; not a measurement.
{"formula": "Au4InGaSn2", "space_group": "Imma", "property": "orbital make-up of the electronic states", "method": {"name": "r²SCAN, with Löwdin's projections of the states", "program": "our DFT code", "known_error": "In our tests on 61 crystals, our DFT code and VASP agreed within 0.05 eV on a centre and 1 point on a share nine times in ten, but another choice of orbitals often changes a share by 10 to 60% of itself, and typically moves a centre by 0.1 eV, or by 0.3 for an early metal's d and 0.7 for a metal's p."}, "notes": ["Our DFT code projects the states on free atoms' orbitals, made orthogonal by Löwdin's method, and our own script averages over energy, so counts and shares are approximate.", "A shell's centre is the mean energy of the middle 80% of its filled states, over all its element's atoms, and its marks are the means around their 10% and 90% points. Its count includes its share of the bonds, so a formally empty shell has one too.", "Energies are from the Fermi level, and states are counted down to −12 eV, or −17 for In 5s, In 5p, Ga 4s, Ga 4p, Sn 5s and Sn 5p. A shell may have gaps between its marks, so its centre is a mean and needn't be a level. Weight in a distant band can pull a mark far out, and the centre too.", "Densities of states are of both spins, and are converged to about 5%, except beside narrow peaks and in dips. Those at the Fermi level are averaged over about 0.1 eV, so beside a steep edge they take in its tail.", "The rest of the states lies in shells that aren't named, such as most elements' outer s, or in no orbital, as between the atoms. Most metals' empty p shells aren't projected on, so their neighbours' counts and shares take in part of that weight.", "These states are calculated without spin–orbit coupling, which would split Au 5d, In 5p and Sn 5p."], "values": {"filled_shells": {"Au 5d": {"electrons_per_atom": 9.6, "centre_eV": -4.87, "lower_mark_eV": -5.9, "upper_mark_eV": -3.8}, "In 5s": {"electrons_per_atom": 1.5, "centre_eV": -5.3, "lower_mark_eV": -8.0, "upper_mark_eV": -1.0}, "In 5p": {"electrons_per_atom": 1.9, "centre_eV": -3.82, "lower_mark_eV": -7.7, "upper_mark_eV": -0.5}, "Ga 4s": {"electrons_per_atom": 1.5, "centre_eV": -5.9, "lower_mark_eV": -8.6, "upper_mark_eV": -1.1}, "Ga 4p": {"electrons_per_atom": 2.0, "centre_eV": -3.8, "lower_mark_eV": -7.3, "upper_mark_eV": -0.5}, "Sn 5s": {"electrons_per_atom": 1.7, "centre_eV": -6.93, "lower_mark_eV": -9.6, "upper_mark_eV": -1.6}, "Sn 5p": {"electrons_per_atom": 2.4, "centre_eV": -3.56, "lower_mark_eV": -6.9, "upper_mark_eV": -0.5}}, "states_at_the_fermi_level_per_eV_per_atom": 0.43, "mean_states_per_eV_per_atom_in_ranges_from_the_fermi_level": {"−1.5 to 0 eV": 0.34, "−0.3 to 0 eV": 0.39, "0 to 0.3 eV": 0.41, "0 to 1.5 eV": 0.41}, "shares_at_the_fermi_level_percent": {"Sn 5p": 36, "Ga 4p": 16, "In 5p": 12, "Au 5d": 10, "Sn 5s": 6, "In 5s": 4, "Ga 4s": 3, "the rest": 12}, "states_at_the_fermi_level_per_eV_per_atom_of_its_element": {"Au 5d": 0.088, "In 5s": 0.14, "In 5p": 0.43, "Ga 4s": 0.1, "Ga 4p": 0.56, "Sn 5s": 0.096, "Sn 5p": 0.61}}, "structure": {"cell": {"a": 8.095, "b": 7.763, "c": 11.218}, "sites": [["Au", "8h", 0, 0.0192, 0.25], ["Au", "8i", 0.2502, 0.25, 0.4902], ["In", "4a", 0, 0, 0], ["Ga", "4c", 0.25, 0.25, 0.25], ["Sn", "4b", 0, 0, 0.5], ["Sn", "4d", 0.25, 0.25, 0.75]], "relaxed_in": "r²SCAN", "starting_structure": "a calculated one from the Alexandria database"}, "ground_state": {"method": "r²SCAN", "program": "our DFT code", "energy_above_hull_meV_per_atom": 79, "magnetic_order": "none"}, "notes_on_the_results": {"notes": ["Within 1.5 eV of the Fermi level the density of states, per eV and atom and averaged over about 0.1 eV, is highest (0.46) at +0.45 eV. Within 1.5 eV of the Fermi level it is lowest (0.30) at −0.75 eV."]}, "run_times": {"this_property": ["Our DFT code, r²SCAN single point with density of states (16 atoms, 7×7×7 k-mesh, 12×12×12 k-mesh for the density of states): 3.5 min on 16 vCPUs (Intel Xeon)."]}}